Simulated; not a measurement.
{"formula": "C6H18CaN2O7", "space_group": "C2/c", "property": "Bader charges", "method": {"name": "r²SCAN+rVV10, with Bader's analysis of the density", "program": "our DFT code", "known_error": "In our tests on over 100 crystals, our DFT code's and VASP's mean charges of an element differed by 0.01 e in the median, and by about 0.3 e at most, in perchlorates, where our DFT code's match a calculation with all the electrons."}, "notes": ["Sites are numbered by element in the order of the structure's list, and are given only where an element's atoms differ by 0.05 e or more.", "A Bader charge is not an oxidation state: in a salt it's usually smaller, and in an alloy it also counts how the atoms share the space.", "Our own script averages the atoms' charges, and gives any maximum of the density on a bond between two like atoms of a non-metal or metalloid to those atoms.", "The remaining notes are on the crystal's structure and ground state.", "In a crystal of molecules, the gap in r²SCAN+rVV10 was typically 35 to 45% narrower than by G₀W₀ in our tests."], "values": {"mean_charges_e": {"Ca": 1.66, "C": 0.67, "O": -1.29, "N": -1.16, "H": 0.32}, "charges_of_unlike_sites_e": {"C1": 1.7, "C2": 0.36, "C3": -0.04, "H1": 0.39, "H2": 0.63, "H3": 0.42, "H4": 0.03, "H5": 0.63, "H6": 0.63, "H7": 0.04, "H8": 0.05, "H9": 0.02}, "mean_basin_volumes_Å3": {"Ca": 11.9, "C": 7.2, "O": 17.0, "N": 14.4, "H": 4.3}}, "structure": {"cell": {"a": 13.879, "b": 6.384, "c": 13.573, "beta": 109.44}, "sites": [["Ca", "4e", 0, 0.2358, 0.25], ["C", "8f", 0.102, 0.0399, 0.605], ["C", "8f", 0.1367, 0.1765, 0.0825], ["C", "8f", 0.2472, 0.21, 0.1524], ["O", "4e", 0, 0.6015, 0.25], ["O", "8f", 0.0429, 0.0523, 0.6574], ["O", "8f", 0.1364, 0.1987, 0.5712], ["O", "8f", 0.1593, 0.2072, 0.3833], ["N", "8f", 0.0708, 0.3376, 0.1037], ["H", "8f", 0.0029, 0.3389, 0.0438], ["H", "8f", 0.0221, 0.3002, 0.7062], ["H", "8f", 0.1025, 0.4819, 0.1044], ["H", "8f", 0.1333, 0.1766, 0.0004], ["H", "8f", 0.1546, 0.1896, 0.4537], ["H", "8f", 0.2296, 0.2492, 0.3936], ["H", "8f", 0.202, 0.4045, 0.864], ["H", "8f", 0.2265, 0.1343, 0.8602], ["H", "8f", 0.2541, 0.1961, 0.2347]], "relaxed_in": "r²SCAN+rVV10", "starting_structure": "a measured one from the Crystallography Open Database"}, "ground_state": {"method": "r²SCAN+rVV10", "program": "our DFT code", "energy_above_hull_meV_per_atom": 62, "magnetic_order": "none"}, "run_times": {"this_property": ["Our DFT code, r²SCAN+rVV10 single point with Bader charges (68 atoms, 72 k-points): 34 s on 16 vCPUs (Intel Xeon)."]}}